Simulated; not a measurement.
{"formula": "CuAl2", "space_group": "Fm-3m", "property": "surface energy and work function", "of": {"face": "(1 1 0)", "termination": "CuAl2, with CuAl2 at 2.03 Å beneath it as cut"}, "method": {"name": "r²SCAN on a slab", "program": "dft", "known_error": "In our r²SCAN tests, work functions were 0.2 eV too low on average and up to 0.7 (37 faces of 16 crystals), and five elements' mean surface energies within 21% of measurement; compounds' are untested."}, "notes": ["The surface stress is rough: in our test on one face of a metal, it went from 0.8 to 1.9 N/m with the mesh and the thickness.", "The cut breaks 17.2 Al–Al (2.87 Å) and 17.2 Cu–Al (2.48 Å) bonds per nm², for the two new faces together.", "The slab is bare and stoichiometric. A learned potential (PET-OMat) chose its cut and starting positions, from which r²SCAN relaxed it. A reconstruction may have been missed, and no other thickness was tried."], "caution": "The crystal's structure or ground state is in some doubt; see the notes after the results.", "structure": {"cell": {"a": 5.735}, "sites": [["Cu", "4a", 0, 0, 0], ["Al", "8c", 0.25, 0.25, 0.25]], "relaxed_in": "r²SCAN", "starting_structure": "a calculated one from the Materials Project", "slab": {"atoms": 24, "thickness_A": 16.2, "surface_cell": {"a": 4.05, "b": 5.73, "gamma": 90.0}}}, "values": {"surface_energy_J_per_m2": 1.45, "work_function_eV": 4.61, "tensile_surface_stress_averaged_over_directions_N_per_m": 1.0, "outer_atoms_move_out_from_slab_middle_A": {"Cu": -0.03, "Al": -0.04}}, "ground_state": {"method": "r²SCAN", "program": "dft", "energy_above_hull_meV_per_atom": 0, "magnetic_order": "none"}, "notes_on_the_results": {"notes": ["The remaining notes are on the crystal's structure and ground state.", "Learned potentials relaxed some other structures of this formula and put them higher, and DFT didn't calculate them, so one may still be lower."]}, "run_times": {"this_property": ["The learned potential PET-OMat, first guess at the structure, which DFT may not use (3 atoms): 8 s on 4 vCPUs (Intel Xeon).", "The learned potential PET-OMat, screening and relaxations of candidate slabs, 3 runs (at most 112 atoms): from 35 s (1 face) to 74 s (7 faces) on 16 vCPUs (AMD EPYC), summing to 2.4 min.", "r²SCAN relaxation in a fixed cell, 4 runs (cell with vacuum): from 8 s (15 atoms, 81 k-points, 4 steps) to 28 s (30 atoms, 49 k-points, 4 steps) on 16 vCPUs (AMD EPYC), summing to 69 s.", "r²SCAN single point, 6 runs: from 19 s (3 atoms, 4,508 k-points) to 59 s (3 atoms, 4,480 k-points) on 4 vCPUs, summing to 3.8 min.", "r²SCAN single point, 2 runs (cell with vacuum): 23 s (24 atoms, 140 k-points) and 41 s (30 atoms, 100 k-points) on 16 vCPUs (AMD EPYC).", "Together these used 90 vCPU-minutes.", "These runs were for 4 cuts of its faces together."]}}